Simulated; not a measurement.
{"formula": "CuHgNiF6", "space_group": "P4_2nm", "property": "relaxed structure and formation energy", "method": {"name": "r²SCAN+U (U = 3 eV on Cu and 2.4 eV on Ni)", "program": "dft", "known_error": "On oxides, oxysalts and halides of mono- and divalent Cu in our tests, each left out of the fit of its elements' energies, it missed measured formation enthalpies by 0.02 eV per atom on average. Its competing phases and elements may have used any of our builds. Put on one zero, their energies agreed within 0.13 meV per atom in nine of ten, but about one magnetic run in fifty ended in another state."}, "notes": ["A learned potential took the relaxation's first steps, and DFT finished it. No distortion of lower symmetry was looked for, except any that an order of spins or orbitals brings, so the crystal may be unstable against one.", "The values with spin–orbit coupling rest on a further run, with no atom moved and the spins started along c. All the others leave it out.", "The hull is built from a list of measured and predicted phases of these elements, in the same method. Most of those were relaxed by a learned potential and then loosely by DFT, which in a few left the potential's cell as it was.", "The energies of the metals with a U, and of O₂, F₂ and Cl₂, each have a shift that is fitted to measured formation enthalpies.", "In our tests on fluorides of Cr and Co, the method favoured the metal's higher valence by about 0.2 eV per metal atom, which bears on the energy above the hull.", "A label such as F1 counts that element's sites, in the structure's order.", "Our list of phases has no other structure of this formula, so none was compared.", "In our tests on five chlorides and bromides, the gap in r²SCAN with a U was up to 1.5 eV too narrow. We have tested no fluoride, whose gap may be several eV too narrow.", "r²SCAN+U can choose the wrong magnetic order, or give one to a crystal that really has none.", "Where Cu is beyond divalent, the gap and the moments can be false: r²SCAN with a U gave both to LaCuO₃, whose films are paramagnetic metals (Wang et al., arXiv:2504.07369, 2025)."], "caution": "Some of these results are doubtful; see the notes after them.", "values": {"formation_energy_eV_per_atom": -1.886, "energy_above_hull_meV_per_atom": 53, "band_gap_eV": 2.27, "gap_is_direct": false, "least_direct_gap_eV": 2.46, "density_g_per_cm3": 6.29, "volume_Å3_per_atom": 12.81, "magnetic_order": "ferrimagnetic", "kind_of_order_is_decided_in_this_method": false, "net_moment_μB_per_formula_unit": 1.0, "formation_energy_with_spin_orbit_eV_per_atom": -1.879, "band_gap_with_spin_orbit_eV": 2.23, "dimensions_of_bonding": 3, "is_polar": true, "nearest_neighbours_Å": {"Cu–F": 1.92, "Ni–F": 1.96, "Hg–F": 2.19}, "neighbours": {"Cu": "6 F (2 at 1.92, 2 at 2.06 and 2 at 2.13 Å) [CuF₆ octahedron, uneven bonds, angles 69 to 101°]", "Hg": "6 F (2 at 2.19, 2 at 2.33 and 2 at 2.36 Å) [HgF₆ octahedron, angles 77 to 103°]", "Ni": "6 F (2 at 1.96, 2 at 2.03 and 2 at 2.08 Å) [NiF₆ octahedron, angles 73 to 98°]", "F1": "1 Ni at 2.03 Å, 1 Cu at 2.13 Å and 1 Hg at 2.19 Å", "F2": "1 Ni at 1.96 Å, 1 Cu at 2.06 Å (Ni–F–Cu 139°) and 1 Hg at 2.33 Å", "F3": "1 Cu at 1.92 Å, 1 Ni at 2.08 Å (Cu–F–Ni 139°) and 1 Hg at 2.36 Å"}, "shortest_distances_of_other_pairs_Å": {"Cu–Hg": 3.28, "Hg–Ni": 3.3, "Cu–Ni": 3.39}, "lowest_mixture_of_other_formulas": [{"formula": "CuHgF4", "space_group": "I4/mcm", "share_of_atoms": 0.667, "formation_energy_eV_per_atom": -1.755, "structure_is_by_analogy": true}, {"formula": "NiF2", "space_group": "P4_2/mnm", "share_of_atoms": 0.333, "formation_energy_eV_per_atom": -2.309, "structure_is_from": "the Materials Project"}], "energy_above_that_mixture_meV_per_atom": 53}, "structure": {"cell": {"a": 4.811, "c": 9.962}, "sites": [["Cu", "2a", 0, 0, 0], ["Hg", "2a", 0, 0, 0.3288], ["Ni", "2a", 0, 0, 0.66], ["F", "4c", 0.1781, 0.1781, 0.8237], ["F", "4c", 0.2132, 0.2132, 0.1463], ["F", "4c", 0.218, 0.218, 0.5134]], "relaxed_in": "r²SCAN+U (U = 3 eV on Cu and 2.4 eV on Ni)", "before_relaxation": {"source": "a calculated one from the Alexandria database", "space_group": "P4_2nm", "cell": {"a": 4.902, "c": 10.031}, "sites": [["Cu", "2a", 0, 0, 0], ["Hg", "2a", 0, 0, 0.3299], ["Ni", "2a", 0, 0, 0.6622], ["F", "4c", 0.1759, 0.1759, 0.8269], ["F", "4c", 0.2108, 0.2108, 0.1472], ["F", "4c", 0.2117, 0.2117, 0.5139]]}}, "notes_on_the_results": {"notes": ["Through its 6 F, Cu shares edges with 1 Hg and 1 Ni, and corners with 4 Hg and 4 Ni. Through its 6 F, Hg shares edges with 1 Cu and 1 Ni, and corners with 4 Cu and 4 Ni. Through its 6 F, Ni shares edges with 1 Cu and 1 Hg, and corners with 4 Cu and 4 Hg.", "The formation energy is relative to Cu's fitted energy, solid Hg, Ni's fitted energy and F₂'s fitted energy.", "The magnetic order is undecided, since the lowest states are too close to rank with confidence.", "Occupations of the d shells' natural orbitals, out of 1 for each spin, with U = 3 eV on Cu and 2.4 eV on Ni: Cu, majority 1.00, 0.99 × 4 and minority 1.00 × 3, 0.99, 0.19; Ni, majority 1.00 × 4, 0.99 and minority 1.00 × 3, 0.11, 0.09.", "The electrons with a U may settle in several states, and this is the lowest that a search found in this cell.", "The band gap is indirect, from a point near k = (0.4, 0.01, 0) to A. Both edges of the gap belong to the majority spin. The least direct gap within one spin lies at a point near k = (0.28, 0.28, 0.03). Here k is in the reciprocal axes of the conventional cell."]}, "run_times": {"relaxation_and_ground_state": ["The learned potential PET-OMat, first guess at the structure, which DFT may not use (18 atoms): 7 s on 4 vCPUs (Intel Xeon).", "r²SCAN+U single point, 16 runs: from 16 s (18 atoms, 32 k-points, light settings) to 89 s (18 atoms, 75 k-points, spin-polarised) on 4 vCPUs (Intel Xeon), summing to 10 min.", "r²SCAN+U single point, 7 runs (spin-polarised): from 12 s to 50 s (both of those: 18 atoms, 192 k-points) on 16 vCPUs, summing to 2.6 min.", "r²SCAN+U search for the lowest filling of the orbitals, 2 runs (18 atoms, 18 k-points, spin-polarised, light settings): 29 s to 1.8 min each on 4 vCPUs (Intel Xeon).", "r²SCAN+U relaxation, 3 runs (18 atoms, 75 k-points, spin-polarised): from 13 s (6 steps) to 34 s (5 steps) on 16 vCPUs, summing to 62 s.", "r²SCAN+U single point with band energies, 4 runs (18 atoms, 192 k-points, spin-polarised): from 32 s (bands at 15 k-points) to 60 s (bands at 35 k-points) on 16 vCPUs (Intel Xeon), summing to 3.3 min.", "r²SCAN+U single point with band energies (18 atoms, 32 k-points, bands at 20 k-points, spin-polarised): 36 s on 4 vCPUs (Intel Xeon).", "r²SCAN+U+SOC single point with band energies (18 atoms, 32 k-points, bands at 20 k-points): 27 s on 16 vCPUs (Intel Xeon).", "Together these used 2.8 vCPU-hours."]}}